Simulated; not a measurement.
{"formula": "CaCo2CP", "space_group": "Cmcm", "property": "electric field gradients and quadrupole couplings", "method": {"name": "r²SCAN", "program": "dft", "known_error": "In our tests on 74 crystals, 83 quadrupole couplings of various elements lay typically 10% from the measured ones, and within 25% four times in five, though small ones can be far off."}, "notes": ["The gradients are for atoms at rest. Vzz is the tensor's principal value of largest size. A coupling is the size of eQVzz/h, for the isotope's tabulated quadrupole moment Q (Stone, IAEA, INDC(NDS)-0833, 2021).", "The remaining notes are on the crystal's structure and ground state.", "r²SCAN puts the magnetic metals Cr, Fe and Co too low in energy beside many of their compounds, so one that has been made can seem unstable, most of all where that element is among its competing phases."], "caution": "Some of these results are doubtful; see the notes after them.", "values": {"sites": {"Ca": {"Vzz_1e21_V_per_m2": 1.8, "asymmetry": 0.82, "isotope": "43Ca", "quadrupole_coupling_size_MHz": 1.78, "highest_NQR_line_MHz": 0.354}, "Co": {"Vzz_1e21_V_per_m2": 4.25, "asymmetry": 0.2, "Vzz_axis": "along b", "isotope": "59Co", "quadrupole_coupling_size_MHz": 43.2, "highest_NQR_line_MHz": 9.22}, "C": {"Vzz_1e21_V_per_m2": -3.45, "asymmetry": 0.53}, "P": {"Vzz_1e21_V_per_m2": 1.4, "asymmetry": 0.5}}}, "structure": {"cell": {"a": 3.711, "b": 10.261, "c": 6.547}, "sites": [["Ca", "4c", 0, 0.4514, 0.25], ["Co", "8f", 0, 0.1644, 0.0546], ["C", "4a", 0, 0, 0], ["P", "4c", 0, 0.731, 0.25]], "relaxed_in": "r²SCAN", "starting_structure": "a calculated one from the Alexandria database"}, "ground_state": {"method": "r²SCAN", "program": "dft", "energy_above_hull_meV_per_atom": 120, "magnetic_order": "none"}, "notes_on_the_results": {"notes": ["By Löwdin's projections, Co's d orbitals hold 7.88 electrons, and dxy + dx²−y² − (dxz + dyz)/2 − dz² is +0.31, with z along the axis of Vzz. These counts move charge from anions to cations, so they compare only between sites with like neighbours, and to about 0.03 electron. A positive imbalance makes Vzz more positive, but uneven p orbitals, which aren't counted, often outweigh it.", "At Ca, C and P, a coarser mesh of k-points may change the gradient by up to a quarter, or by 0.04 × 10²¹ V/m² where it is small.", "Where the asymmetry is near 1, Vzz's sign and axis say little."]}, "run_times": {"this_property": ["r²SCAN single point with electric field gradients, 2 runs (10 atoms): 17 s (1,470 k-points) and 18 s (3,072 k-points) on 16 vCPUs (AMD EPYC).", "r²SCAN single point (10 atoms, 750 k-points): 36 s on 4 vCPUs (AMD EPYC).", "Together these used 12 vCPU-minutes."]}}